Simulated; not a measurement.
{"formula": "La3Au2Ge4", "space_group": "C2/m", "property": "Bader charges", "method": {"name": "r²SCAN, with Bader's analysis of the density", "program": "our DFT code", "known_error": "In our tests on over 100 crystals, our DFT code's and VASP's mean charges of an element differed by 0.01 e in the median, and by about 0.3 e at most, in perchlorates, where our DFT code's match a calculation with all the electrons."}, "notes": ["Sites are numbered by element in the order of the structure's list, and are given only where an element's atoms differ by 0.05 e or more.", "A Bader charge is not an oxidation state: in a salt it's usually smaller, and in an alloy it also counts how the atoms share the space.", "Our own script averages the atoms' charges, and gives any maximum of the density on a bond between two like atoms of a non-metal or metalloid to those atoms.", "Electrons between the atoms, as in an electride, count as an atom's unless the density has a maximum there.", "The values leave out spin–orbit coupling."], "values": {"mean_charges_e": {"La": 1.59, "Au": -1.11, "Ge": -0.64}, "charges_of_unlike_sites_e": {"Ge1": -0.6, "Ge2": -0.68}, "mean_basin_volumes_Å3": {"La": 22.8, "Au": 26.7, "Ge": 23.4}}, "structure": {"cell": {"a": 11.449, "b": 4.432, "c": 8.654, "beta": 100.92}, "sites": [["La", "2a", 0, 0, 0], ["La", "4i", 0.3366, 0, 0.3305], ["Au", "4i", 0.3841, 0, 0.7164], ["Ge", "4i", 0.0526, 0, 0.3853], ["Ge", "4i", 0.2856, 0, 0.954]], "relaxed_in": "r²SCAN", "starting_structure": "a calculated one from the Alexandria database"}, "ground_state": {"method": "r²SCAN", "program": "our DFT code", "energy_above_hull_meV_per_atom": 0, "magnetic_order": "none"}, "run_times": {"this_property": ["Our DFT code, r²SCAN single point with Bader charges (9 atoms, 450 k-points): 20 s on 16 vCPUs (AMD EPYC)."]}}